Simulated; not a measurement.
{"what": "Modifying a surface, as before an etch: added HCl, on bare β-Si₃N₄(10-10)", "coverage": "4 HCl molecules in the cell, which is 3.0 per nm², or 2/3 for each (1×1) cell of the unreconstructed face", "series": "The coverage changes, through 1, 2, 3, 4, 6 and 9 in the cell.", "method": "Plane-wave PAW DFT in our DFT code, with a smooth cutoff centred on 570 eV, a Γ-centred 2×2 mesh, a dipole correction, and Gaussian smearing of 0.02 eV, extrapolated to zero. Slabs and gases were relaxed in r²SCAN+rVV10. RPBE, rev-vdW-DF2 and HSE06 are single points on the r²SCAN+rVV10 structures and lattice, and of those only rev-vdW-DF2 has dispersion. The cell keeps the untreated lattice, so a modified layer can be strained. Energies have no zero-point, thermal or spin–orbit terms, and none is a barrier. Each slab's energy had a search for lower electronic states, spin-polarised ones included (a lighter one in HSE06). Each gas is the lowest of a few shapes, in each functional's own lowest spin, which needn't be the measured ground state.", "starting_surface": "H₁₂N₄₈Si₃₆, over 132.4 Å². The slab was cut from the bulk crystal, with six planes of Si. Its lowest layers are held at the bulk's places, and their cut bonds are capped with H. Its top was annealed with the learned potential PET-MAD-S 1.6, and r²SCAN+rVV10 then chose among several forms. This is the cleaved face, on which half of the threefold Si atoms have sunk towards a fourth N. It has states in the gap.", "search": "Basin hopping with short anneals, on the learned potentials PET-MAD-XS and PET-MAD-S (1.6), which have no spin, tried 7,292 structures, with the added atoms on the surface, in its bonds and beneath it. From the lowest, 400 more were tried on another learned potential. The lowest structures at a lower coverage (repeated at other sites) and with other added elements were also tried here, first on a learned potential. The surface's own atoms could move, but none was added or lost. A structure didn't count if a molecule had come off (but for a hydride that hydrogen bonds hold), if two like added atoms had bonded, if one lay among the held atoms, or if it stood over 6 Å above the starting top. DFT calculated 20 of them and relaxed 12, with PET-MAD-S choosing the optimiser's steps. The lowest in this cell needn't be the real surface's form, nor one that it can reach.", "known_errors": "This surface's values haven't been checked against measurements. On elemental metals, r²SCAN+rVV10 overbound 14 measured adatoms by a mean 12% of their bonds (0.41 eV), and RPBE erred by 5%. Against nine measured enthalpies of reactions among main-group gases, the bare electronic energies were off by a mean 2% (0.16 eV) in r²SCAN+rVV10, 8% in RPBE, 5% in rev-vdW-DF2 and 2% in HSE06. Against four of tungsten's fluorides, which also lack spin–orbit coupling, r²SCAN+rVV10 overbound by a mean 7% (0.9 eV). Removal energies haven't been checked against measurements, and aren't etch rates. They can jump by several eV between coverages, with how well the hole heals. Of about 1,600 whose remaining atoms another calculation also reached, a fifth were over 10% lower with the rest in its lowest known form. RPBE's removal energies can be far below the others'. In one test each on Si, TiN and HfO₂, relaxing the slabs in RPBE at its own volume raised them by 1, 5 and 19% (up to 0.65 eV), which closed under a fifth of that difference. A second search, twice as hard and from another seed, ended over 0.05 eV a cell above or below the first in 3 of 78 plain overlayers, and in 33 of 76 rebuilt layers. Those 33 differed by a median 3% of the mean reaction energy (0.04 eV), and four by over 10%. On the same structures and one k-point, VASP differed from our DFT code by a mean 0.7% in both 173 reaction energies (0.01 eV) and 100 removal energies (0.03 eV). Lower structures can still have been missed. A rebuilt layer's shift of levels depends on the structure that its search ended in, which all the methods share. In 76 such layers a second search moved it by a mean 22% (0.24 eV) in r²SCAN+rVV10, and by up to 2 eV, with a change of sign. It moved 78 plain overlayers' shifts by a mean 4%, and seven of those by 0.05 to 0.5 eV.", "lowest_structure_in_r²SCAN+rVV10": "Back bonds broken in the cell: 3. Added atoms that lie beneath a neighbour, other than H on N, O or a halogen: 0. Still whole: 0 of the 4 HCl.", "reaction_energies_eV (negative is downhill)": [{"reaction": "HCl(g) → HCl(surface, split or whole)", "mean_from_the_starting_surface": {"r²SCAN+rVV10": -4.28, "RPBE": -3.63, "rev-vdW-DF2": -4.01, "HSE06": -4.12}, "methods_on_its_sign": "they agree", "mean_from_3_to_4_in_the_cell": {"r²SCAN+rVV10": -3.91, "RPBE": -3.2, "rev-vdW-DF2": -3.65, "HSE06": -3.69}}], "the_modified_layer": {"about": "All in r²SCAN+rVV10, as means over each group. For the surface's own atoms, two numbers are the values before and after the modification. Bonds are judged by distance. A back bond joins two of the starting surface's atoms, other than H and terminal groups, and counts as broken once it's 25% longer or another atom has gone into it. ICOHP (more negative for a stronger covalent bond, and not a bond energy) and the bond order ICOBI come from our DFT code's own, still provisional projection, and compare only between bonds of the same elements. Bader's charges are left out where their basins are in doubt. Löwdin's depend on the projection, and show only trends.", "added_atoms": [{"atoms": "4 Cl, bonded to 1 Si", "height_over_those_Å": 2.03, "Bader_charge_e": -0.79, "Löwdin_charge_e": -0.24, "Cl–Si": {"length_Å": 2.051, "ICOHP_eV": -7.66, "ICOBI": 0.87}}, {"atoms": "4 H, bonded to 1 N", "height_over_those_Å": 0.82, "Bader_charge_e": 0.44, "Löwdin_charge_e": 0.35, "H–N": {"length_Å": 1.016, "ICOHP_eV": -8.59, "ICOBI": 0.83}}], "lowest_and_highest_added_atom_over_the_starting_top_Å": [0.63, 2.46], "mean_distance_to_the_nearest_like_added_atom_Å": {"Cl": 3.44, "H": 3.9}, "the_surface's_atoms": [{"atoms": "4 N, bonded to 1 H of the added atoms", "rise_Å": -0.06, "Bader_charge_e": [-2.28, -2.03], "change_of_Löwdin_charge_e": 0.03, "back_bonds_an_atom": {"before": 2.0, "kept": 2.0}, "kept_back_bonds": {"to": "Si", "length_Å": [1.614, 1.699], "ICOHP_eV": [-10.63, -8.54], "ICOBI": [1.145, 0.828]}}, {"atoms": "4 Si, bonded to 1 Cl of the added atoms", "rise_Å": 0.74, "Bader_charge_e": [3.12, 3.18], "change_of_Löwdin_charge_e": -0.09, "back_bonds_an_atom": {"before": 3.5, "kept": 3.0, "broken": 0.5}, "kept_back_bonds": {"to": "N", "length_Å": [1.666, 1.723], "ICOHP_eV": [-9.27, -8.09], "ICOBI": [0.964, 0.801]}}], "broken_back_bonds_in_the_cell": 3}, "levels_eV": {"about": "The edges are the highest filled and lowest empty levels on the mesh, from the vacuum over the top face. The whole slab's are often states of its untreated back, so the upper half's take only levels with a third or more of their weight above about the starting slab's middle, and can jump by 1 eV or more as a level crosses that share. They are a thin slab's, which may be surface states, and aren't the bulk's ionisation energy or electron affinity.", "edges": {"r²SCAN+rVV10": {"before": {"whole_slab": [-5.14, -3.24], "upper_half": [-5.14, -3.24]}, "after": {"whole_slab": [-5.85, -2.39], "upper_half": [-5.85, -2.39]}}, "HSE06": {"before": {"whole_slab": [-5.7, -2.94], "upper_half": [-5.7, -2.94]}, "after": {"whole_slab": [-6.48, -2.11], "upper_half": [-6.48, -2.11]}}}, "rise_of_the_vacuum_level_over_the_held_atoms'_potential": {"r²SCAN+rVV10": -0.44, "RPBE": -0.37, "rev-vdW-DF2": -0.44, "HSE06": -0.44}}, "other_structures": {"others_that_r²SCAN+rVV10_relaxed_to_within_0.01_to_0.2_eV_a_cell": 2}, "structure": {"about": "Relaxed in r²SCAN+rVV10, in Cartesian Å, and without its 36 deepest atoms.", "cell": [[11.558, 0.0, 0.0], [-1.572, 11.451, 0.0], [0.0, 0.0, 26.0]], "added": ["Cl 1.01 9.27 10.84", "Cl 7.58 3.54 10.84", "Cl 10.16 1.27 10.84", "Cl 3.59 6.99 10.84", "H 4.55 11.00 9.27", "H -0.45 5.28 9.27", "H 2.49 2.74 9.02", "H 7.49 8.46 9.01"], "others": ["Si 10.06 1.56 8.81", "Si 3.50 7.28 8.81", "Si 1.28 9.20 8.80", "Si 7.84 3.48 8.80", "N 2.93 8.86 8.40", "N 9.50 3.14 8.40", "N 4.11 1.42 8.38", "N 9.10 7.15 8.38", "N 6.97 9.04 8.35", "N 1.97 3.31 8.35", "N -0.21 5.22 8.29", "N 4.78 10.95 8.29", "N 0.12 1.23 8.26", "N 5.11 6.96 8.26", "N 7.31 5.02 8.23", "N 0.74 10.74 8.23", "Si 5.71 5.41 8.19", "Si -0.85 11.13 8.19", "N 0.25 8.01 8.14", "N 6.82 2.28 8.14", "N 4.61 4.18 8.13", "N 9.60 9.91 8.13", "N 9.01 0.40 8.12", "N 2.45 6.12 8.12", "Si 5.13 2.51 7.72", "Si 10.12 8.24 7.72", "Si 7.95 10.25 7.68", "Si 2.95 4.53 7.68", "Si 7.36 0.72 7.67", "Si 0.80 6.44 7.67", "Si 3.33 0.44 7.33", "Si 8.33 6.17 7.33", "Si 3.84 9.92 7.32", "Si 10.41 4.19 7.32", "Si 6.07 8.06 7.28", "Si 1.08 2.33 7.28", "N 2.08 1.25 6.36", "N 7.08 6.98 6.36", "N -0.06 3.23 6.36", "N 4.93 8.95 6.36", "N 2.74 10.82 6.35", "N 9.30 5.09 6.35", "N 7.86 10.14 5.95", "N 2.87 4.41 5.95", "N 5.08 2.52 5.94", "N 10.07 8.24 5.94", "N 7.25 0.59 5.94", "N 0.69 6.32 5.94", "Si 6.14 1.52 5.00", "Si 6.75 11.06 5.00", "Si 3.95 3.42 5.00", "Si 8.94 9.15 5.00", "Si -0.43 7.24 5.00", "Si 1.76 5.33 5.00", "Si 2.61 10.73 4.63", "Si 4.80 8.82 4.63", "Si 2.00 1.19 4.63", "Si 6.99 6.91 4.63", "Si 9.18 5.00 4.63", "Si -0.19 3.10 4.63"]}, "beyond_DFT": {"method": "The RPA is exact exchange and the random-phase approximation's correlation on PBEsol's orbitals, in our DFT code, as single points without spin on the r²SCAN+rVV10 structures, and rSE adds renormalised single excitations. The slabs have one shifted k-point, or 2×2 where that needed a large correction, and 10 Å or more of vacuum, and the response a cutoff of 200 eV, with our DFT code's own corrections for the mesh and that cutoff. A 2×2 mesh moved three such energies by at most 2%, and six with large corrections by 1 to 22% (about 0.02 eV at most). 400 eV moved three on Si(100) by about 1%. These values haven't been checked against measurements.", "k_mesh": "1×1", "reaction": "HCl(g) → HCl(surface, split or whole)", "mean_from_the_starting_surface_eV": {"RPA": -4.1, "RPA+rSE": -4.01}}, "run_times": ["r²SCAN+rVV10 relaxation of the starting surface in our DFT code, with other functionals' single points (96 atoms): 328 s on 16 vCPUs (AMD EPYC).", "r²SCAN+rVV10 relaxations of a gas in our DFT code, with other functionals' single points (2 atoms): 291 s on 8 vCPUs (AMD EPYC).", "relaxations with the treatment undone, on the learned potential PET-MAD-S (1.6): 25 s on 16 vCPUs (AMD EPYC 9755).", "HSE06 single points in our DFT code, from r²SCAN+rVV10's states, 2 runs (96 to 104 atoms): 635 to 636 s each on 32 vCPUs (Intel Xeon).", "basin hopping on the learned potentials PET-MAD-XS and PET-MAD-S (1.6), 2 runs (104 atoms): 1,623 to 2,499 s each on 16 vCPUs (AMD EPYC).", "random changes to structures, with no calculation, 2 runs: 7 to 11 s each on 4 vCPUs (AMD EPYC, Intel Xeon).", "relaxations with a learned potential, and not DFT, 4 runs (104 atoms): 2 to 28 s each on one shared H100.", "r²SCAN+rVV10 relaxations of a coverage's candidates in our DFT code, with other functionals' single points (104 atoms): 904 s on 16 vCPUs (AMD EPYC).", "a look for atoms to remove, on the learned potential PET-MAD-S (1.6): 1 s on 16 vCPUs (AMD EPYC).", "the RPA on PBEsol's orbitals, in our DFT code, 3 runs (2 to 104 atoms): 12 to 46 s each on one H100."]}